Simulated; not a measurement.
{"formula": "NaCu2NbS4", "space_group": "Ama2", "property": "refractive index and optical absorption", "method": {"name": "r²SCAN by independent particles, moved to HSE06's gap, without excitons, local fields, phonons or spin–orbit coupling", "program": "dft", "known_error": "In our tests on 54 crystals with direct gaps over 1.2 eV, it missed the refractive index measured below the gap by 3% on average, while Abbe numbers were about a quarter too high, and absorption near the edge was often only half the measured."}, "notes": ["The onsets share the error of HSE06's gap. In our tests on nine compounds of Cu with an early transition metal, HSE06 was usually too wide, by 0.3 eV on average, and in two such oxides of Ag it was within 0.25.", "Coordinates of k are in the reciprocal axes of the conventional cell.", "The remaining notes are on the crystal's structure and ground state.", "r²SCAN puts Cu's and Ag's filled d levels too high, so such a compound's gap is typically 0.6 to 1.1 eV too narrow, and can close."], "caution": "The crystal's structure or ground state is in some doubt; see the notes after the results.", "values": {"refractive_index_at_long_wavelengths": 2.33, "electronic_permittivity": 5.41, "refractive_index_at_589_nm": 2.51, "refractive_index_at_589_nm_by_polarisation": {"along a": 2.45, "along b": 2.46, "along c": 2.62}, "birefringence_at_long_wavelengths": 0.136, "birefringence_at_589_nm": 0.166, "abbe_number": null, "onset_of_direct_absorption_at_1_per_μm_eV": 2.96, "onset_above_band_gap_eV": 0.26, "onset_of_direct_absorption_at_10_per_μm_eV": 3.2, "direct_absorption_at_589_nm_per_μm": 0, "efficiency_of_an_ideal_solar_cell_0.5_μm_thick_by_direct_absorption_percent": 5.3}, "structure": {"cell": {"a": 7.528, "b": 18.346, "c": 5.541}, "sites": [["Na", "4b", 0.25, 0.1707, 0], ["Cu", "4a", 0, 0, 0.0819], ["Cu", "4b", 0.25, 0.3971, 0.0678], ["Nb", "4b", 0.25, 0.3895, 0.5658], ["S", "4b", 0.25, 0.2934, 0.3071], ["S", "4b", 0.25, 0.4958, 0.3329], ["S", "8c", 0.0046, 0.3961, 0.8148]], "relaxed_in": "r²SCAN", "starting_structure": "a measured one from the Crystallography Open Database"}, "ground_state": {"method": "r²SCAN", "program": "dft", "energy_above_hull_meV_per_atom": 24, "magnetic_order": "none"}, "notes_on_the_results": {"notes": ["Every transition is moved up by 0.77 eV, which makes the least direct gap 2.72 eV, as in HSE06. The band gap in HSE06 is 2.70 eV, and without phonons nothing is absorbed between the two.", "The transition across r²SCAN's least direct gap, at the zone-boundary point k = (0, 0.5, 0.5), is forbidden or nearly so: its Kane energy 2|p|²/m is under 0.01 eV. The first transition at that point whose mean Kane energy is 1 eV or more lies 1.58 eV higher.", "The polarisations' onsets lie close together: their spread, from where one reaches 1 per μm to where all do, is 0.08 eV.", "Up to 10 eV, the mean ε₂, smoothed, has peaks of 7.8 at 4.3 eV and 5.5 at 6.9 eV.", "The mean index rises by 0.1809 from 656 to 486 nm, for an Abbe number of 8.3, which doesn't count, since the crystal absorbs at or near those wavelengths.", "Sunlight (AM1.5G) offers 4.0 mA/cm² above the band gap of 2.70 eV, of which a film 500 nm thick on a mirror, with no reflection at its front, absorbs 2.4. With only the radiative loss of a perfect absorber with that gap, a film's efficiency would be 5.3%.", "The remaining notes are on the crystal's structure and ground state.", "The crystal's relaxation moved far from the starting structure."]}, "run_times": {"this_property": ["HSE06 single point with band energies (16 atoms, 36 k-points, bands at 6 k-points): 55 s on 16 vCPUs (AMD EPYC).", "r²SCAN single point with independent-particle optics, 2 runs (16 atoms, 48 k-points): 60 s (1 k-point for the optics, 38 empty bands) and 13 min (81 empty bands) on 4 vCPUs (AMD EPYC).", "Together these used 72 vCPU-minutes."]}}